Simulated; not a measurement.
{"formula": "Gd2Co3Si5", "space_group": "Ibam", "property": "Bader charges", "method": {"name": "r²SCAN, with Bader's analysis of the density", "program": "our DFT code", "known_error": "In our tests on over 100 crystals, our DFT code's and VASP's mean charges of an element differed by 0.01 e in the median, and by about 0.3 e at most, in perchlorates, where our DFT code's match a calculation with all the electrons."}, "notes": ["Sites are numbered by element in the order of the structure's list, and are given only where an element's atoms differ by 0.05 e or more.", "A Bader charge is not an oxidation state: in a salt it's usually smaller, and in an alloy it also counts how the atoms share the space.", "Our own script averages the atoms' charges, and gives any maximum of the density on a bond between two like atoms of a non-metal or metalloid to those atoms.", "Electrons between the atoms, as in an electride, count as an atom's unless the density has a maximum there.", "The remaining notes are on the crystal's structure and ground state.", "r²SCAN puts the magnetic metals Cr, Fe and Co too low in energy beside many of their compounds, so one that has been made can seem unstable, most of all where that element is among its competing phases.", "r²SCAN can give a metal moments that are too large, or that the real one lacks, and can choose the wrong order."], "caution": "The crystal's structure or ground state is in some doubt; see the notes after the results.", "structure": {"cell": {"a": 9.497, "b": 11.284, "c": 5.545}, "sites": [["Gd", "8j", 0.2345, 0.3669, 0], ["Co", "4a", 0, 0, 0.25], ["Co", "8j", 0.1088, 0.6374, 0], ["Si", "4b", 0.5, 0, 0.25], ["Si", "8g", 0, 0.2286, 0.25], ["Si", "8j", 0.1553, 0.1009, 0]], "relaxed_in": "r²SCAN", "starting_structure": "a calculated one from the Open Quantum Materials Database"}, "values": {"mean_charges_e": {"Gd": 1.53, "Co": -0.72, "Si": -0.18}, "charges_of_unlike_sites_e": {"Co1": -0.44, "Co2": -0.86, "Si1": -0.01, "Si2": -0.17, "Si3": -0.28}, "mean_basin_volumes_Å3": {"Gd": 15.7, "Co": 14.0, "Si": 15.0}}, "ground_state": {"method": "r²SCAN", "program": "our DFT code", "energy_above_hull_meV_per_atom": 6, "magnetic_order": "antiferromagnetic", "kind_of_order_is_decided_in_this_method": false}, "notes_on_the_results": {"notes": ["The remaining notes are on the crystal's structure and ground state.", "The crystal lies 6 meV per atom above another structure of this formula, one built by analogy with a form of Tb₂Co₃Si₅, in space group C2/c.", "The magnetic order is undecided, since the lowest states are too close to rank with confidence."]}, "run_times": {"this_property": ["Our DFT code, r²SCAN single point with Bader charges (40 atoms, 180 k-points, spin-polarised): 5.0 min on 16 vCPUs (AMD EPYC)."]}}